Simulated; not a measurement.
{"step": "H2* → 2 H*", "covered_by": "F*, 21 in the cell, or 16.9 a nm²", "face": "tetragonal MoSi₂(112)", "about": "Part of a network of reactions for the thermal atomic layer deposition of MoSi2 on itself. The slab was cut from the crystal at rev-vdW-DF2's lattice (a = 3.215, c = 7.867 Å), and is 8.3 Å thick, with its lowest 57% of atoms held and Si outermost. In rev-vdW-DF2 it had the lowest surface energy of 19 endings of 9 low-index faces that aren't polar, each in its smallest cell, at chemical potentials midway between those of the film's equilibria with its two neighbouring solids. In rev-vdW-DF2's tests of this slab with Cl, CO and an adatom, a finer k-mesh than the energies' moved an energy of adsorption by up to 0.02 eV (1.8%), a wider cell (where the site was the same) by 0.03 eV (2.3%), and more held layers by 0.09 eV (7.4%), where the percentages are of those energies' mean size. Its outer atoms shift off their symmetric places, in patterns that lie within 0.02 eV a cell of one another. The film is taken to be this form of the crystal, though it may grow in another, or be amorphous.", "method": "Plane-wave PAW DFT in our DFT code. rev-vdW-DF2 made the structures and vibrations, from starts that learned potentials proposed, and r²SCAN+rVV10, optB88-vdW and RPBE are single points on those structures. optB88-vdW is close kin to rev-vdW-DF2, so their agreement shows little. RPBE has no dispersion, so it binds large fragments too weakly, to the slab and to each other. A star marks what is adsorbed. Energies are electronic, with no zero-point energy unless they say so. PET-MAD ran with D3 dispersion. The slab is Mo24Si60, with its lowest 48 atoms held, in a cell of 1.24 nm² by 25 Å, with a dipole correction. Its k-mesh is 2×2 shifted for structures and 3×3 for energies, which are extrapolated from a Gaussian smearing of 0.2 eV. Each energy had a search for lower electronic states. rev-vdW-DF2's also tested for a magnet, and the other methods have spin only where it found one. In a bond or a structure the slab's atoms are marked (s) and the layer's (l), and z is from the slab's highest atom under the layer alone. Atoms count as bonded within 1.22 times the sum of their covalent radii plus 0.1 Å, and hollows of different stacking aren't told apart. Wavenumbers are with the slab held still, so by the reduced mass the stretch of a bond to one of its atoms is too low, by up to about half where that atom is much the lighter. The layer is held still too, so the stretch of a heavy atom's bond to one of its light atoms can be several times too low. The layer's copies are spectators, and whatever the equation names is added to them. Every structure has that same count, which stay whole on the slab but are arranged anew, and its energy is taken against the layer alone, as its own search arranged it, which needn't be the lowest way. What is added can squeeze the spectators into the rest of a small cell, which can cost more than on a wide face at this coverage. Only a metal atom that is added, bare or in a complex, may bond to spectators, and not if one of its ligands is their like. Any other bond to one counts as another species, and so as another step. Whether such a layer would form, or last at a process's temperature, isn't tested here. Each reactant and product is at its lowest found, in a cell of its own with the whole layer. But H2* was sought by landing the free molecule, so a lower form may lie behind a barrier. A path may pass through such a form, and the values still count from the given one.", "the_layer_alone_in_rev-vdW-DF2": {"copies_by_their_bonds": {"F to 1 Si": 11, "F to 2 Si": 6, "F to 1 Mo and 1 Si": 4}, "it_rebuilds_the_face": "It moves atoms of the slab by up to about 1.4 Å."}, "search": "The learned potential PET-MAD began 18 scans and 40 guesses with the bonds half made, tried tops in 144 further arrangements of the spectators, and refined the lowest. DFT tried 2 of its lowest paths, and a lower one may exist. Moves between sites, of the spectators too, are taken to be faster than the step.", "known_errors": ["Against 15 barriers of small molecules on Ru, Rh, Ir and NiAl, derived from measurements (three are those of functionals that match molecular beams, one of them RPBE), the mean absolute error was 0.41 eV (46% of the mean size) in rev-vdW-DF2, 0.50 (55%) in r²SCAN+rVV10, 0.35 (39%) in optB88-vdW and 0.16 (18%) in RPBE. On average rev-vdW-DF2 put the 7 from the gas 0.56 eV (77%) too low, the 5 splittings on the surface 0.29 eV (31%) too low and the 3 recombinations 0.28 eV (22%) too high. In rev-vdW-DF2, 29 differences between them of over 0.2 eV (0.87 on average) were 58% off, and 86% had the right sign. So rev-vdW-DF2 missed our pass mark (0.2 eV and 25%, with differences under 50% off and 85% right in sign). RPBE met it. Trends between faces are barely tested. No measured case had a halogen, a precursor or a large ligand, or was on Mo or a silicide.", "That check is of clean faces. Among spectators only two values were checked, water's binding among O on Ru and CO's barrier to burning among O on Rh (with 0.44 of a layer, against the measured 0.5), and the mean absolute error was 0.18 eV (20% of the mean size) in rev-vdW-DF2, 0.33 (37%) in r²SCAN+rVV10, 0.18 (21%) in optB88-vdW and 0.27 (30%) in RPBE. These are too few for a pass.", "A lower arrangement may exist. A fragment that is no step's reactant has seldom had such a start.", "Of 161 random states and tops on covered faces, a search twice as long from another seed found one lower by over 0.1 eV for 29 (18%), by 1.12 eV at most, and only a higher one for 25. It found one for 1 of the 2 that had none.", "In 14 random cases with no spin in the narrower cells, VASP's r²SCAN+rVV10 gave the saddles' heights over their two ends within 0.008 eV of this program's on average (1.0% of their mean size), and 0.04 eV at worst."], "outcome": "The top is a saddle that was converged on DFT's forces, with a negative curvature along its mode. DFT relaxations from its two sides gave the structures before and after it. Those could stop at 0.05 eV/Å, so either may be a shelf and no true minimum. The saddle's mode hardly changes the reacting H–H distance, so it's mainly another motion, such as a turn, a slide or an approach to the slab.", "top_above_the_reactants_eV": {"covered": {"rev-vdW-DF2": 1.28, "r²SCAN+rVV10": 1.26, "optB88-vdW": 1.3, "RPBE": 1.46, "range": "0.20 eV, 15% of their mean size (0.04 eV without RPBE)"}, "clean": {"rev-vdW-DF2": 0.7, "r²SCAN+rVV10": 0.66, "optB88-vdW": 0.76, "RPBE": 0.78}}, "top_above_the_free_molecule_eV": {"covered": {"rev-vdW-DF2": 1.2, "r²SCAN+rVV10": 1.18, "optB88-vdW": 1.18, "RPBE": 1.48, "range": "0.30 eV, 24% of their mean size (0.02 eV without RPBE)", "signs": "agree"}, "clean": {"rev-vdW-DF2": 0.64, "r²SCAN+rVV10": 0.61, "optB88-vdW": 0.69, "RPBE": 0.8}}, "top_above_the_products_eV": {"covered": {"rev-vdW-DF2": 1.24, "r²SCAN+rVV10": 1.4, "optB88-vdW": 1.16, "RPBE": 1.39, "range": "0.24 eV, 18% of their mean size (0.24 eV without RPBE)"}, "clean": {"rev-vdW-DF2": 1.68, "r²SCAN+rVV10": 1.86, "optB88-vdW": 1.76, "RPBE": 1.75}}, "reaction_energy_eV": {"covered": {"rev-vdW-DF2": 0.04, "r²SCAN+rVV10": -0.14, "optB88-vdW": 0.13, "RPBE": 0.07, "range": "0.27 eV, of values near zero (0.27 eV without RPBE)", "signs": "differ"}, "clean": {"rev-vdW-DF2": -0.98, "r²SCAN+rVV10": -1.19, "optB88-vdW": -1.0, "RPBE": -0.97}}, "rise_of_the_top_from_the_clean_face_eV": {"rev-vdW-DF2": 0.56, "r²SCAN+rVV10": 0.57, "optB88-vdW": 0.49, "RPBE": 0.68, "range": "0.19 eV, 33% of their mean size (0.08 eV without RPBE)", "signs": "agree"}, "rates": {"about": "By transition-state theory, at kT/h over the highest in free energy of the top and the two sides, with no tunnelling, diffusion or count of equivalent paths. Where two fragments meet, a constant is per site, and is to be multiplied by both coverages. The adsorbate's atoms vibrate harmonically on a rigid slab, with imaginary modes and those under 50 cm⁻¹ raised to that, which understates the entropy of what is loosely bound. They leave out the layer's own vibrations and the entropy of its arrangements.", "°C": [200, 300, 400], "forward": {"rev-vdW-DF2_zero_point_change_to_the_top_eV": 0.04, "rev-vdW-DF2_prefactor_over_the_top_at_300_°C_per_s": "1.6e+11", "log10_rate_constant_per_s": {"rev-vdW-DF2": [-2.8, -0.4, 1.2], "r²SCAN+rVV10": [-2.5, -0.2, 1.4], "optB88-vdW": [-2.9, -0.5, 1.1], "RPBE": [-4.7, -2.0, -0.1], "range": [2.2, 1.8, 1.5], "range_without_RPBE": [0.4, 0.3, 0.3]}}, "backward": {"rev-vdW-DF2_zero_point_change_to_the_top_eV": -0.05, "rev-vdW-DF2_prefactor_over_the_top_at_300_°C_per_s": "3.0e+13", "log10_rate_constant_per_s": {"rev-vdW-DF2": [0.6, 3.0, 4.6], "r²SCAN+rVV10": [-1.1, 1.6, 3.5], "optB88-vdW": [1.4, 3.6, 5.2], "RPBE": [-1.0, 1.7, 3.5], "range": [2.5, 2.0, 1.7], "range_without_RPBE": [2.5, 2.0, 1.7]}}, "from_the_gas": {"about": "Of an ideal gas that is trapped at every collision, and then either leaves or takes this step, on 15 sites a nm². It assumes a free way to where the path begins, which may be a ready hole in the layer, so the real chance may be orders of magnitude lower.", "collisions_per_site_and_s_at_10_Pa": [57000.0, 52000.0, 48000.0], "log10_chance_per_collision_if_the_way_in_is_free": {"rev-vdW-DF2": [-14.9, -12.5, -10.8], "r²SCAN+rVV10": [-14.7, -12.3, -10.6], "optB88-vdW": [-14.7, -12.3, -10.7], "RPBE": [-17.9, -15.0, -12.9], "range": [3.2, 2.7, 2.3], "range_without_RPBE": [0.2, 0.2, 0.2]}}}, "in_rev-vdW-DF2": {"apart": {"H2*": "it lies clear of the slab", "H*": "H to 1 Mo and 1 Si"}, "along_the_path": {"before": {"eV_against_the_top_on_the_structures_mesh": -0.54, "parting_H1–H2_Å": 0.75, "bonded": "it lies clear of the slab"}, "top": {"eV_against_the_top_on_the_structures_mesh": 0.0, "parting_H1–H2_Å": 0.77, "bonded": "no bond to the slab"}, "after": {"eV_against_the_top_on_the_structures_mesh": -0.89, "parting_H1–H2_Å": 1.91, "bonded": "H to 1 Mo and 1 Si; H to 1 Mo"}}, "at_the_top": {"bonds_to_the_slab_Å": "none, and the nearest contact is 2.44 Å", "own_bonds_Å": {"H1–H2": 0.77}, "bader_charge_e": 0.03, "bader_charges_e": {"H1": 0.08, "H2": -0.05}, "work_function_eV": {"the_layer_alone": 6.63, "with_it": 6.7}, "wavenumbers_cm-1": "406i 337 382 398 653 3970", "to_the_nearest_spectators_Å": ["H1–F(l) 2.29", "H1–F(l) 2.43", "H1–F(l) 2.45"], "structure_Å": "H1 0.00 0.00 0.69; H2 0.30 -0.60 0.31; F(l) 1.59 1.64 0.86; F(l) -1.79 1.63 0.74; F(l) -1.93 -1.51 0.80"}}, "notes": ["The two faces' tops are bound in unlike ways, so their difference includes a change of path."], "notes_on_the_results": {"doubts": ["H2*, with the layer, moves an atom of the slab by about 1.38 Å, so it doesn't simply lie on the face as that was cut.", "H*, with the layer, moves an atom of the slab by about 1.49 Å, so it doesn't simply lie on the face as that was cut.", "The top, with the layer, moves an atom of the slab by about 1.56 Å, so it doesn't simply lie on the face as that was cut."]}, "run_times": ["a search for a fragment's layers with the learned potential PET-MAD (113 atoms): 2,383 s on 16 vCPUs (AMD EPYC).", "anneals by molecular dynamics, and relaxations with a learned potential, and not DFT (105 atoms): 128 s on one shared H100.", "relaxations with a learned potential, and not DFT (105 atoms): 2 s on one shared H100.", "rev-vdW-DF2 relaxation of a slab in our DFT code, 5 runs (105 atoms): 60 to 264 s each on 16 vCPUs (AMD EPYC, Intel Xeon).", "rev-vdW-DF2 single point on a slab in our DFT code, with a search for lower electronic states, 3 runs (105 to 107 atoms): 41 to 336 s each on 16 vCPUs (AMD EPYC, Intel Xeon).", "a search for a fragment's poses with the learned potential PET-MAD (86 atoms): 152 s on 16 vCPUs (AMD EPYC).", "a search for a step's saddles with the learned potential PET-MAD, 2 runs (86 to 107 atoms): 1,410 to 2,518 s each on 16 vCPUs (AMD EPYC).", "a search for a fragment's poses among spectators with the learned potential PET-MAD (107 atoms): 403 s on 16 vCPUs (Intel Xeon).", "rev-vdW-DF2 search for a saddle and its ends in our DFT code, with the learned potential PET-MAD choosing the steps (107 atoms): 1,313 s on 16 vCPUs (AMD EPYC).", "r²SCAN+rVV10 single point on a slab in our DFT code, with a search for lower electronic states, 2 runs (105 to 107 atoms): 104 to 110 s each on 16 vCPUs (AMD EPYC).", "optB88-vdW single point on a slab in our DFT code, with a search for lower electronic states, 2 runs (105 to 107 atoms): 36 to 121 s each on 16 vCPUs (AMD EPYC, Intel Xeon).", "RPBE single point on a slab in our DFT code, with a search for lower electronic states, 2 runs (105 to 107 atoms): 29 to 33 s each on 16 vCPUs (AMD EPYC).", "rev-vdW-DF2 force constants of an adsorbate by finite differences in our DFT code (107 atoms): 477 s on 16 vCPUs (AMD EPYC)."]}